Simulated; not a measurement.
{"formula": "BaS", "space_group": "Fm-3m", "property": "the elastic constants, and the bulk, shear and Young's moduli", "method": {"name": "small strains, starting from the crystal as relaxed in vdW-DF-cx", "program": "VASP 6.6.1", "run_in": "vdW-DF-cx", "as_run": ["VASP strained the relaxed crystal, in vdW-DF-cx."], "in_general": "The cell is strained slightly along each independent direction, its atoms are relaxed, and the elastic constants are read from the stresses, in the ground state's own method and magnetic order. The moduli are Hill's means for a dense polycrystal at 0 K. They say how a perfect crystal gives at first, and nothing of when it yields or breaks. Our DFT code, VASP or ABINIT gives the forces and stresses, and our own scripts fit the constants to them. Outside our DFT code they also relax the atoms, and they correct VASP's stress for its cutoff."}, "notes": ["VASP strained the relaxed crystal, in vdW-DF-cx."], "structure": {"cell": {"a": 6.343}, "sites": [["Ba", "4a", 0, 0, 0], ["S", "4b", 0.5, 0.5, 0.5]], "relaxed_in": "vdW-DF-cx", "starting_structure": "a measured one from the Crystallography Open Database"}, "values": {"bulk_modulus_in_GPa": 47, "shear_modulus_in_GPa": 26, "Young's_modulus_in_GPa": 66}, "notes_on_the_results": {"notes": ["Elastic constants in GPa (atoms relaxed under strains of about 1%): C₁₁ = 108, C₁₂ = 16.1, C₄₄ = 17.4.", "A polycrystal, by Hill's mean: bulk modulus 46.6 GPa, shear modulus 25.9 GPa, Young's modulus 65.6 GPa, Poisson's ratio 0.27."]}, "run_times": {"this_calculation": ["The learned potential PET-OMat, finite-difference Hessian to precondition DFT's relaxation, 2 runs (2 atoms): 1 s each on 4 vCPUs (AMD EPYC).", "VASP, vdW-DF-cx relaxation in a fixed cell for the elastic constants, 2 runs (2 atoms, 7×7×7 k-mesh, 1 step): 23 to 45 s each on 16 vCPUs (AMD EPYC).", "Together these used 18 vCPU-minutes."]}}